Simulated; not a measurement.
{"material": "amorphous Al₅₈Si₄₂ oxynitride with 18% N", "family": "silicate glasses and oxynitrides", "design": {"base": "Al", "second": "Si", "second_percent": 42, "third": null, "third_percent": 0, "fourth": null, "fourth_percent": 0, "nitrogen": 18}, "nominal_atomic_percent": {"Al": 22.58, "N": 10.99, "O": 50.08, "Si": 16.35}, "method": "One cell of this glass, which learned potentials quenched from the melt and DFT then relaxed. One cell's values scatter about the glass's. Springs kept the hot anions from pairing. So fast a quench leaves more disorder than a real glass has, and the composition may really crystallise or unmix. VASP then calculated the cells in r²SCAN+rVV10 at one k-point, without spin. A cell counts as relaxed if no force is over 0.15 eV/Å. A learned potential proposes how the ions follow a strain or a field, and directions in which it slides are pinned. That can leave one cell's modulus a fifth too high. The moduli are Voigt's averages, an upper bound. Neighbours are counted within 1.32 times the cation's usual distance to its three nearest anions, and their means are over the cations. The mean bond length averages each kind of bond's median. The formation energy is from the elements' crystals and molecules, whose runs had their own cutoff and k-meshes, with no correction. The electrons' responses are plain r²SCAN's. The spectrum is of independent electrons on a finer mesh, with the empty bands raised by HSE06's shift. Tauc's line is fitted where α is 30,000 to 200,000 per cm, and no gap is given where it ends well below the cells' lowest transitions. The index is at 633 nm, from ε∞ in a finite field, with that spectrum's dispersion.", "check_against_measurements": {"summary": "Against measurements on dense films and bulk glasses of oxides and oxynitrides, this method's mean error, and its root-mean-square error in a change, were: density 1% low and 5% (45 cases); Young's modulus 18% low and 21% (29 cases); index 1% high and 3% (34 cases); dielectric constant κ 3% low and 37% (76 cases); Tauc gap 13% low and 23% (31 cases, and 1 with no value). Over amorphous materials of all sorts, they were 1% high and 2% for 50 bond lengths, and 1% high and 13% for 53 coordination numbers. No formation energy or thermal conductivity was compared.", "properties": {"density": {"bar": "met", "least_change_taken_as_resolved": "12%"}, "Young's modulus": {"bar": "missed, with an error in a change of 21% (23% among films), against a bar of 11% and 64% for predicting no change", "least_change_taken_as_resolved": "26%"}, "refractive index": {"bar": "missed, with an error in a change of 4.1% among films, against a bar of 3.5% and 19% for predicting no change", "least_change_taken_as_resolved": "7%"}, "dielectric constant κ": {"bar": "missed, with an error in a change of 37% (45% among films), against a bar of 15% and 90% for predicting no change", "least_change_taken_as_resolved": "57%"}, "Tauc gap": {"bar": "missed, with an error in a change of 23%, against a bar of 9% and 39% for predicting no change", "least_change_taken_as_resolved": "26%"}, "mean bond length": {"bar": "missed, with an error in a change of 2.7% among films, against a bar of 2% and 22% for predicting no change", "least_change_taken_as_resolved": "4%"}, "mean coordination number": {"bar": "missed, with an error in a change of 13% (15% among films), against a bar of 10% and 69% for predicting no change", "least_change_taken_as_resolved": "17%"}}}, "atoms_in_the_cell": {"Al": 23, "N": 11, "O": 52, "Si": 17}, "density_g_per_cm3": 2.759, "youngs_modulus_gpa": 129.271, "mean_coordination": 4.225, "mean_bond_length_angstrom": 1.759, "formation_energy_ev_per_atom": -2.691, "static_dielectric_constant": 6.842, "refractive_index": 1.656, "tauc_gap_ev": 5.597, "bulk_modulus_gpa": 88.763, "shear_modulus_gpa": 51.409, "electronic_dielectric_constant": 2.696, "hse06_gap_between_levels_at_gamma_ev": 4.773, "failures": [], "structure_from_the_learned_potential": {"cubic_cell_side_angstrom": 10.797, "positions_angstrom": {"Al": [[4.343, 10.522, 0.193], [6.08, 8.573, 10.081], [1.638, 10.315, 4.121], [7.419, 8.826, 7.752], [7.941, 1.123, 3.9], [10.205, 1.043, 5.33], [2.747, 2.087, 5.022], [0.678, 6.375, 9.86], [8.468, 3.641, 4.701], [6.949, 0.804, 9.204], [9.097, 3.903, 10.212], [2.799, 7.969, 0.405], [8.86, 8.832, 5.181], [2.942, 5.107, 4.294], [7.022, 10.491, 1.012], [5.348, 3.136, 4.191], [1.856, 0.288, 7.301], [7.939, 7.582, 1.983], [1.094, 0.437, 1.28], [3.419, 2.089, 1.361], [10.233, 7.512, 7.251], [4.717, 0.379, 3.208], [2.296, 6.428, 7.206]], "N": [[1.848, 6.026, 5.442], [2.876, 9.753, 8.099], [2.516, 4.589, 2.561], [0.443, 10.361, 2.766], [1.044, 7.48, 8.194], [0.4, 10.368, 8.296], [9.416, 1.119, 6.949], [2.187, 6.271, 0.116], [9.124, 8.955, 7.056], [8.46, 0.383, 2.161], [9.147, 10.531, 4.608]], "O": [[1.958, 2.628, 9.246], [7.098, 2.69, 3.946], [4.544, 5.904, 1.378], [4.67, 9.761, 6.179], [1.318, 2.706, 4.198], [4.373, 3.225, 8.323], [2.041, 4.963, 8.142], [3.506, 3.773, 0.243], [1.083, 0.351, 5.614], [1.621, 2.24, 1.659], [5.638, 4.721, 3.562], [5.394, 10.689, 1.683], [2.917, 8.35, 2.088], [7.433, 7.671, 9.176], [8.881, 8.587, 3.155], [0.333, 6.658, 3.202], [8.633, 2.727, 8.957], [3.785, 7.345, 7.187], [6.465, 7.127, 2.777], [8.98, 6.223, 1.747], [4.143, 1.58, 10.46], [6.25, 0.134, 4.253], [5.759, 1.135, 8.019], [10.69, 4.217, 2.416], [10.447, 7.731, 5.432], [3.112, 1.548, 6.773], [8.4, 3.605, 6.431], [0.039, 4.552, 9.747], [9.093, 2.99, 0.883], [9.157, 6.273, 7.792], [5.377, 2.281, 5.771], [7.697, 1.069, 10.781], [7.02, 8.711, 5.622], [4.034, 6.627, 3.839], [4.719, 9.121, 3.809], [9.029, 5.186, 4.163], [9.918, 7.153, 10.118], [9.448, 2.213, 4.277], [8.079, 10.384, 8.634], [1.59, 8.995, 10.436], [4.353, 8.67, 10.656], [8.045, 5.246, 10.03], [2.075, 8.513, 4.446], [7.249, 8.72, 0.771], [0.045, 3.226, 7.485], [3.141, 0.484, 4.107], [10.455, 0.754, 0.334], [5.658, 8.822, 8.23], [3.639, 3.632, 4.9], [5.976, 10.398, 10.162], [4.539, 2.134, 2.774], [2.884, 0.234, 1.167]], "Si": [[9.237, 2.716, 7.452], [8.645, 6.537, 9.321], [1.429, 9.091, 8.82], [9.075, 1.405, 0.836], [9.903, 5.566, 2.868], [5.772, 9.568, 5.039], [3.066, 5.21, 1.067], [4.185, 8.876, 7.481], [4.745, 2.051, 7.195], [1.252, 3.447, 2.745], [3.454, 8.133, 3.527], [3.527, 2.86, 9.635], [5.334, 6.044, 2.799], [9.567, 10.47, 7.791], [0.916, 7.113, 4.617], [9.579, 10.122, 3.008], [1.014, 3.831, 8.605]]}}, "structure_relaxed_by_dft": {"cubic_cell_side_angstrom": 10.784, "positions_angstrom": {"Al": [[4.336, 10.503, 0.196], [6.07, 8.556, 10.058], [1.637, 10.3, 4.118], [7.4, 8.815, 7.715], [7.929, 1.115, 3.892], [10.194, 1.046, 5.318], [2.756, 2.083, 5.014], [0.681, 6.38, 9.852], [8.455, 3.632, 4.687], [6.927, 0.792, 9.195], [9.089, 3.906, 10.209], [2.793, 7.961, 0.41], [8.855, 8.818, 5.18], [2.946, 5.099, 4.296], [7.016, 10.473, 1.0], [5.344, 3.125, 4.181], [1.845, 0.286, 7.294], [7.926, 7.575, 1.983], [1.094, 0.437, 1.273], [3.417, 2.085, 1.353], [10.229, 7.502, 7.237], [4.711, 0.375, 3.202], [2.294, 6.422, 7.192]], "N": [[1.831, 6.005, 5.435], [2.87, 9.751, 8.1], [2.522, 4.58, 2.562], [0.444, 10.35, 2.761], [1.045, 7.474, 8.194], [0.397, 10.359, 8.293], [9.412, 1.125, 6.942], [2.189, 6.264, 0.114], [9.122, 8.944, 7.049], [8.451, 0.372, 2.149], [9.134, 10.518, 4.604]], "O": [[1.948, 2.627, 9.234], [7.089, 2.681, 3.936], [4.55, 5.893, 1.379], [4.661, 9.779, 6.175], [1.322, 2.705, 4.197], [4.368, 3.231, 8.303], [2.046, 4.961, 8.132], [3.502, 3.759, 0.249], [1.077, 0.348, 5.609], [1.617, 2.237, 1.653], [5.646, 4.714, 3.569], [5.393, 10.667, 1.685], [2.925, 8.329, 2.093], [7.426, 7.665, 9.152], [8.863, 8.574, 3.155], [0.334, 6.658, 3.179], [8.64, 2.736, 8.952], [3.772, 7.354, 7.153], [6.457, 7.131, 2.791], [8.954, 6.206, 1.742], [4.131, 1.566, 10.436], [6.249, 0.132, 4.246], [5.735, 1.128, 8.017], [10.681, 4.214, 2.403], [10.439, 7.73, 5.417], [3.096, 1.545, 6.766], [8.377, 3.599, 6.417], [0.04, 4.552, 9.747], [9.072, 2.991, 0.89], [9.168, 6.256, 7.793], [5.357, 2.242, 5.749], [7.681, 1.072, 10.761], [7.01, 8.702, 5.641], [4.033, 6.611, 3.844], [4.718, 9.105, 3.817], [9.035, 5.179, 4.167], [9.907, 7.153, 10.121], [9.444, 2.213, 4.261], [8.056, 10.374, 8.604], [1.579, 8.988, 10.438], [4.34, 8.653, 10.638], [8.028, 5.246, 10.024], [2.074, 8.5, 4.445], [7.246, 8.699, 0.763], [0.041, 3.253, 7.463], [3.14, 0.481, 4.104], [10.446, 0.758, 0.324], [5.646, 8.813, 8.22], [3.642, 3.629, 4.901], [5.969, 10.376, 10.156], [4.535, 2.13, 2.769], [2.884, 0.233, 1.179]], "Si": [[9.227, 2.721, 7.44], [8.637, 6.537, 9.315], [1.424, 9.087, 8.821], [9.061, 1.402, 0.831], [9.892, 5.56, 2.859], [5.767, 9.564, 5.042], [3.065, 5.206, 1.068], [4.175, 8.881, 7.472], [4.726, 2.042, 7.183], [1.256, 3.443, 2.74], [3.455, 8.117, 3.534], [3.523, 2.858, 9.62], [5.334, 6.034, 2.803], [9.554, 10.461, 7.783], [0.912, 7.094, 4.605], [9.572, 10.106, 3.007], [1.011, 3.836, 8.594]]}}, "run_times": ["melt and quench on the learned potential PET-MAD-S 1.6 (with VASP's single points, to correct its pressure), 6 runs (100 to 103 atoms): 6,491 to 7,222 s each on 4 vCPUs (AMD EPYC).", "r²SCAN+rVV10 relaxation in VASP, 6 runs (100 to 103 atoms): 167 to 314 s each on 16 vCPUs (AMD EPYC, Intel Xeon).", "r²SCAN response to a field in VASP, 4 runs (100 to 103 atoms): 434 to 927 s each on 16 vCPUs (Intel Xeon).", "r²SCAN+rVV10 force constants in VASP, 4 runs (100 to 103 atoms): 353 to 659 s each on 16 vCPUs (AMD EPYC, Intel Xeon).", "r²SCAN+rVV10 elastic constants in VASP, 6 runs (100 to 103 atoms): 551 to 1,173 s each on 16 vCPUs (AMD EPYC, Intel Xeon).", "HSE06 levels in VASP, 4 runs (100 to 103 atoms): 102 to 161 s each on 16 vCPUs (AMD EPYC, Intel Xeon).", "r²SCAN optical spectrum in VASP, 4 runs (100 to 103 atoms): 355 to 690 s each on 16 vCPUs (AMD EPYC, Intel Xeon)."]}